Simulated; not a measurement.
{"formula": "Cs2PbCdO4", "space_group": "I-4", "property": "effective masses", "method": {"name": "r²SCAN without spin–orbit coupling or phonons, as the bare bands' conductivity masses, averaged over each edge's carriers at 300 K", "program": "The DFT code and BoltzTraP2 26.3.1", "known_error": "In our tests against HSE06 with spin–orbit coupling, r²SCAN's mean masses were 8% off for the electrons of 12 semiconductors and 13% off for the holes of nine, which were mostly too light."}, "notes": ["A carrier's mass is the harmonic mean over directions.", "The distance to the next band is the least at one k-point, among the states within 0.1 eV of the edge.", "Spin–orbit coupling on its heavy atoms can change the masses markedly.", "The remaining notes are on the crystal's structure and ground state.", "The gap of an oxide of Zn, Cd, In or tetravalent Sn in r²SCAN is often half the real one."], "values": {"electron_mass_mₑ": 0.43, "electron_masses_by_direction_mₑ": {"in the ab plane": 0.44, "along c": 0.42}, "electron_density_of_states_mass_mₑ": 0.42, "effective_density_of_conduction_states_at_300_K_per_cm3": 6.7e+18, "conduction_bottom_at": "Γ", "distance_to_the_next_conduction_band_eV": 3.82, "hole_mass_mₑ": 2.4, "hole_masses_by_direction_mₑ": {"in the ab plane": 3.3, "along c": 1.5}, "hole_density_of_states_mass_mₑ": 2.2, "effective_density_of_valence_states_at_300_K_per_cm3": 8.4e+19, "valence_top_at": "Γ", "distance_to_the_next_valence_band_eV": 0.26}, "structure": {"cell": {"a": 6.514, "c": 8.231}, "sites": [["Cs", "2a", 0, 0, 0], ["Cs", "2c", 0, 0.5, 0.25], ["Pb", "2b", 0, 0, 0.5], ["Cd", "2d", 0, 0.5, 0.75], ["O", "8g", 0.1396, 0.2361, 0.6292]], "relaxed_in": "r²SCAN", "starting_structure": "a calculated one from the Alexandria database"}, "ground_state": {"method": "r²SCAN", "program": "dft", "energy_above_hull_meV_per_atom": 50, "magnetic_order": "none"}, "run_times": {"this_property": ["r²SCAN single point with band energies, 4 runs (8 atoms, 4×4×4 k-mesh): from 11 s (bands at 52 k-points) to 19 s (bands at 112 k-points) on 4 vCPUs (Intel Xeon), summing to 59 s.", "r²SCAN single point with band energies, 2 runs (8 atoms, 4×4×4 k-mesh, bands at 320 k-points): 11 to 13 s each on 16 vCPUs (Intel Xeon).", "BoltzTraP2, band interpolation and Boltzmann transport (8 atoms, 4 bands, 228 irreducible k-points): 17 s on 4 vCPUs (Intel Xeon).", "Together these used 11 vCPU-minutes."]}}